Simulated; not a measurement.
{"material": "amorphous Zn₅₃Sn₃₉Ga₈ oxide", "family": "amorphous oxide semiconductors", "design": {"base": "Zn", "second": "Ga", "second_percent": 8, "third": "Sn", "third_percent": 39, "fourth": null, "fourth_percent": 0}, "nominal_atomic_percent": {"Ga": 3.29, "O": 58.85, "Sn": 16.05, "Zn": 21.81}, "method": "One cell of this glass, which learned potentials quenched from the melt and DFT then relaxed. One cell's values scatter about the glass's. Springs kept the hot anions from pairing. So fast a quench leaves more disorder than a real glass has, and the composition may really crystallise or unmix. VASP then calculated the cells in r²SCAN+rVV10 at one k-point, without spin. A cell counts as relaxed if no force is over 0.15 eV/Å. A learned potential proposes how the ions follow a strain or a field, and directions in which it slides are pinned. That can leave one cell's modulus a fifth too high. The moduli are Voigt's averages, an upper bound. Neighbours are counted within 1.32 times the cation's usual distance to its three nearest anions, and their means are over the cations. The mean bond length averages each kind of bond's median. The formation energy is from the elements' crystals and molecules, whose runs had their own cutoff and k-meshes, with no correction. The electrons' responses are plain r²SCAN's. ε∞ is from our DFT code, by perturbation theory on a 3×3×3 mesh, with the cells as VASP had relaxed them. The ions' part of κ is VASP's, with Born charges from a finite field at one k-point. The spectrum is VASP's, of independent electrons on a 3×3×3 mesh, with the empty bands raised by HSE06's shift. Tauc's line is fitted where α is 30,000 to 200,000 per cm, and no gap is given where it ends well below the cells' lowest transitions. The index is at 633 nm, from our DFT code's ε∞, with that spectrum's dispersion.", "check_against_measurements": {"summary": "Against measurements on dense films and bulk glasses of oxides and oxynitrides, this method's mean error, and its root-mean-square error in a change, were: density 1% low and 5% (45 cases); Young's modulus 18% low and 21% (29 cases); index 1% high and 3% (34 cases); dielectric constant κ 3% low and 37% (76 cases); Tauc gap 13% low and 23% (31 cases, and 1 with no value). Over amorphous materials of all sorts, they were 1% high and 2% for 50 bond lengths, and 1% high and 13% for 53 coordination numbers. No formation energy or thermal conductivity was compared. Those cases had ε∞ from VASP's finite field at one k-point, so the index and κ with our DFT code's ε∞ haven't been compared with measurements.", "properties": {"density": {"bar": "met", "least_change_taken_as_resolved": "12%"}, "Young's modulus": {"bar": "missed, with an error in a change of 21% (23% among films), against a bar of 11% and 64% for predicting no change", "least_change_taken_as_resolved": "26%"}, "refractive index": {"bar": "missed, with an error in a change of 4.1% among films, against a bar of 3.5% and 19% for predicting no change", "least_change_taken_as_resolved": "7%"}, "dielectric constant κ": {"bar": "missed, with an error in a change of 37% (45% among films), against a bar of 15% and 90% for predicting no change", "least_change_taken_as_resolved": "57%"}, "mean bond length": {"bar": "missed, with an error in a change of 2.7% among films, against a bar of 2% and 22% for predicting no change", "least_change_taken_as_resolved": "4%"}, "mean coordination number": {"bar": "missed, with an error in a change of 13% (15% among films), against a bar of 10% and 69% for predicting no change", "least_change_taken_as_resolved": "17%"}}}, "atoms_in_the_cell": {"Ga": 4, "O": 60, "Sn": 16, "Zn": 22}, "density_g_per_cm3": 6.152, "youngs_modulus_gpa": 110.138, "mean_coordination": 5.143, "mean_bond_length_angstrom": 2.027, "formation_energy_ev_per_atom": -1.715, "static_dielectric_constant": 17.262, "refractive_index": 2.088, "bulk_modulus_gpa": 105.415, "shear_modulus_gpa": 41.534, "electronic_dielectric_constant": 4.166, "hse06_gap_between_levels_at_gamma_ev": 2.652, "failures": [], "structure_from_the_learned_potential": {"cubic_cell_side_angstrom": 10.778, "positions_angstrom": {"Ga": [[7.145, 7.113, 5.536], [3.901, 8.357, 0.176], [1.12, 3.764, 2.675], [5.326, 1.608, 6.242]], "O": [[7.121, 2.706, 7.87], [2.342, 10.346, 3.518], [8.25, 7.024, 9.347], [8.789, 2.226, 5.408], [3.702, 4.605, 4.884], [7.918, 10.557, 9.01], [1.497, 3.84, 7.642], [9.102, 7.142, 5.941], [6.03, 6.676, 4.025], [4.105, 10.127, 0.889], [6.009, 3.078, 5.352], [9.447, 4.721, 6.93], [4.292, 4.31, 8.263], [5.273, 4.44, 2.637], [6.475, 0.19, 6.031], [10.37, 7.651, 0.619], [3.701, 9.334, 6.209], [10.655, 4.837, 1.727], [5.417, 9.608, 3.37], [0.681, 3.136, 10.229], [7.584, 1.049, 3.198], [6.032, 4.504, 10.334], [0.6, 4.031, 4.457], [10.412, 2.347, 2.555], [10.015, 10.127, 3.264], [2.812, 8.779, 9.344], [2.301, 5.304, 2.38], [3.07, 7.514, 3.871], [0.411, 7.486, 8.383], [2.126, 7.916, 0.976], [0.052, 9.97, 9.396], [6.3, 8.327, 6.707], [10.074, 1.692, 8.221], [6.485, 1.682, 10.39], [7.668, 6.755, 1.65], [8.463, 4.645, 4.327], [3.949, 2.971, 10.676], [2.426, 1.285, 9.765], [3.892, 1.368, 5.094], [9.243, 10.103, 6.194], [9.433, 1.456, 0.166], [7.061, 9.427, 1.019], [4.476, 1.696, 7.858], [8.842, 3.821, 9.647], [6.679, 5.555, 6.546], [4.701, 7.439, 1.735], [7.875, 3.611, 1.812], [5.1, 10.014, 8.72], [0.905, 8.986, 5.666], [0.806, 1.192, 4.959], [5.054, 7.449, 9.738], [2.475, 5.553, 9.788], [3.613, 6.748, 7.072], [1.154, 6.071, 6.111], [7.832, 8.579, 4.227], [10.592, 7.023, 3.678], [1.288, 0.326, 1.043], [1.755, 0.19, 7.366], [4.925, 1.723, 2.094], [2.276, 2.31, 2.52]], "Sn": [[5.452, 2.894, 9.121], [8.29, 1.73, 9.328], [4.545, 8.289, 7.933], [6.54, 8.12, 2.549], [2.464, 3.555, 9.384], [0.709, 0.654, 2.968], [9.896, 8.749, 4.67], [10.244, 5.537, 5.126], [0.97, 8.366, 10.117], [0.788, 6.619, 1.921], [7.685, 3.819, 6.217], [4.071, 5.931, 3.244], [0.408, 1.056, 10.07], [8.655, 2.684, 3.407], [3.24, 1.243, 0.995], [2.398, 0.035, 5.492]], "Zn": [[7.98, 0.125, 4.782], [4.458, 2.859, 3.805], [7.483, 9.859, 7.347], [2.033, 4.214, 5.787], [9.677, 3.518, 0.639], [7.656, 5.352, 9.876], [5.371, 9.551, 5.263], [5.968, 3.21, 1.188], [1.852, 6.134, 7.995], [10.406, 3.688, 8.351], [2.336, 7.594, 5.607], [10.263, 1.205, 6.341], [3.357, 0.14, 8.497], [9.41, 6.751, 7.9], [0.369, 9.531, 7.481], [4.744, 5.125, 6.485], [8.442, 7.948, 0.264], [6.189, 0.251, 2.152], [6.35, 10.256, 10.165], [4.465, 5.645, 9.85], [3.555, 9.081, 2.778], [7.179, 5.248, 2.757]]}}, "structure_relaxed_by_dft": {"cubic_cell_side_angstrom": 10.73, "positions_angstrom": {"Ga": [[7.123, 7.068, 5.478], [3.893, 8.356, 0.151], [1.12, 3.733, 2.643], [5.282, 1.615, 6.26]], "O": [[7.082, 2.687, 7.844], [2.401, 10.305, 3.445], [8.192, 7.067, 9.293], [8.801, 2.23, 5.427], [3.679, 4.543, 4.863], [7.838, 10.496, 9.043], [1.475, 3.793, 7.631], [9.068, 7.113, 5.907], [5.979, 6.619, 3.971], [4.246, 10.161, 0.685], [6.012, 3.037, 5.314], [9.402, 4.716, 6.911], [4.252, 4.341, 8.254], [5.259, 4.383, 2.622], [6.423, 0.185, 6.061], [10.323, 7.601, 0.604], [3.68, 9.264, 6.131], [10.586, 4.836, 1.739], [5.381, 9.532, 3.318], [0.673, 3.141, 10.235], [7.635, 1.012, 3.249], [5.996, 4.525, 10.338], [0.594, 3.995, 4.434], [10.39, 2.318, 2.526], [10.051, 9.976, 3.119], [2.791, 8.754, 9.271], [2.312, 5.251, 2.3], [2.995, 7.393, 3.843], [0.394, 7.464, 8.338], [2.126, 7.951, 1.0], [0.026, 9.936, 9.352], [6.269, 8.274, 6.65], [10.021, 1.705, 8.215], [6.433, 1.702, 10.366], [7.594, 6.661, 1.51], [8.428, 4.629, 4.311], [3.937, 2.978, 10.662], [2.411, 1.32, 9.695], [3.844, 1.372, 5.109], [9.211, 10.037, 6.187], [9.39, 1.445, 0.194], [7.07, 9.395, 1.017], [4.431, 1.747, 7.871], [8.757, 3.846, 9.629], [6.634, 5.529, 6.51], [4.658, 7.41, 1.706], [7.85, 3.567, 1.809], [5.083, 9.995, 8.582], [0.902, 8.947, 5.594], [0.795, 1.15, 4.886], [5.049, 7.439, 9.677], [2.424, 5.551, 9.793], [3.576, 6.709, 7.042], [1.153, 6.017, 6.097], [7.802, 8.454, 4.143], [10.555, 6.987, 3.654], [1.335, 0.271, 0.991], [1.702, 0.202, 7.305], [4.931, 1.679, 2.123], [2.281, 2.277, 2.476]], "Sn": [[5.439, 2.952, 9.101], [8.236, 1.714, 9.319], [4.521, 8.249, 7.866], [6.524, 8.05, 2.487], [2.448, 3.547, 9.366], [0.73, 0.615, 2.9], [9.828, 8.721, 4.616], [10.209, 5.518, 5.103], [0.961, 8.349, 10.071], [0.803, 6.598, 1.912], [7.656, 3.811, 6.212], [4.053, 5.85, 3.222], [0.407, 1.058, 10.026], [8.659, 2.683, 3.404], [3.274, 1.236, 0.977], [2.378, 10.728, 5.438]], "Zn": [[7.984, 0.3, 4.951], [4.44, 2.807, 3.795], [7.397, 9.769, 7.394], [2.018, 4.147, 5.78], [9.631, 3.53, 0.636], [7.626, 5.446, 10.039], [5.376, 9.515, 5.205], [5.958, 3.165, 1.198], [1.83, 6.104, 7.973], [10.332, 3.718, 8.366], [2.315, 7.546, 5.594], [10.329, 1.238, 6.366], [3.32, 0.15, 8.435], [9.343, 6.706, 7.867], [0.322, 9.456, 7.424], [4.705, 5.108, 6.46], [8.417, 8.056, 0.216], [6.233, 0.244, 2.202], [6.182, 10.277, 10.168], [4.424, 5.653, 9.874], [3.521, 8.933, 2.789], [7.155, 5.209, 2.732]]}}, "run_times": ["melt and quench on the learned potential PET-MAD-S 1.6, 6 runs (97 to 102 atoms): 5,207 to 7,100 s each on 4 vCPUs (Intel Xeon).", "r²SCAN response to a field in our DFT code, 4 runs (100 to 102 atoms): 28 to 34 s each on one H100."]}